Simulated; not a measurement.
{"formula": "Fe3Se4", "space_group": "I4_1", "property": "relaxed structure and formation energy", "method": {"name": "r²SCAN", "program": "dft", "known_error": "On compounds other than oxides and halides in our tests, it missed measured formation enthalpies by 0.06 eV per atom and volumes by 1.6% on average. Its competing phases and elements may have used any of our builds. Put on one zero, their energies agreed within 0.13 meV per atom in nine of ten, but about one magnetic run in fifty ended in another state."}, "notes": ["The hull is built from a list of measured and predicted phases of these elements, in the same method. Most of those were relaxed by a learned potential and then loosely by DFT, which in a few left the potential's cell as it was.", "In our tests the cohesive energies of 22 transition metals missed by 0.4 eV per atom on average, and a compound carries its elements' errors in proportion.", "A label such as Fe1 counts that element's sites, in the structure's order.", "The formation energy is relative to ferromagnetic bcc Fe and trigonal Se.", "A non-collinear magnetic order, of which none was calculated, may be lower.", "r²SCAN's large moments can open a gap in a chalcogenide or pnictide of Fe, Co or Ni that is really a metal, as FeSe is, though a real gap may also be over twice as wide.", "r²SCAN can choose the wrong magnetic order, or give one to a crystal that really has none."], "caution": "Some of these results are doubtful; see the notes after them.", "structure": {"cell": {"a": 8.859, "c": 9.265}, "sites": [["Fe", "4a", 0, 0, 0], ["Fe", "8b", 0.1253, 0.2467, 0.1483], ["Se", "8b", 0.0031, 0.258, 0.3744], ["Se", "8b", 0.0206, 0.2621, 0.9151]], "relaxed_in": "r²SCAN", "before_relaxation": {"source": "a calculated one from the Open Quantum Materials Database", "space_group": "I2_12_12_1", "cell": {"a": 7.91, "b": 8.514, "c": 9.035}, "sites": [["Fe", "4a", 0.1307, 0, 0.25], ["Fe", "4b", 0.25, 0.8771, 0], ["Fe", "4c", 0, 0.25, 0.3829], ["Se", "8d", 0.0093, 0.4924, 0.0282], ["Se", "8d", 0.2323, 0.2362, 0.7328]]}}, "values": {"formation_energy_eV_per_atom": -0.301, "energy_above_hull_meV_per_atom": 112, "cohesive_energy_eV_per_atom": 3.75, "band_gap_eV": 0.37, "gap_is_direct": false, "least_direct_gap_eV": 0.44, "density_g_per_cm3": 4.42, "volume_Å3_per_atom": 25.97, "magnetic_order": "antiferromagnetic", "kind_of_order_is_decided_in_this_method": true, "net_moment_μB_per_formula_unit": 0.0, "dimensions_of_bonding": 3, "is_polar": true, "nearest_neighbours_Å": {"Fe–Se": 2.36}, "neighbours": {"Fe1": "4 Se (2 at 2.43 and 2 at 2.46 Å) and 4 Fe (2 at 2.67 and 2 at 2.81 Å)", "Fe2": "4 Se (2 at 2.36 and 2 at 2.40 Å) and 4 Fe (1 at 2.67, 2 at 2.79 and 1 at 2.81 Å)", "Se1": "3 Fe (1 at 2.36, 1 at 2.40 and 1 at 2.43 Å)", "Se2": "3 Fe (1 at 2.36, 1 at 2.40 and 1 at 2.46 Å)"}, "lowest_mixture_of_other_formulas": [{"formula": "Fe4Se5", "space_group": "P4/n", "share_of_atoms": 0.964, "formation_energy_eV_per_atom": -0.429, "structure_is_from": "our own calculations"}, {"formula": "Se", "share_of_atoms": 0.036}], "energy_above_that_mixture_meV_per_atom": 112}, "measured": ["Measured on Fe3Se4 (C2/m): band gap 0 eV (metallic, no gap).", "Measured on Fe3Se4 (monoclinic, pseudo NiAs type, C2/m): density 6.52 g/cm³ (powder, 293 K, X-ray density from cell, neutron diffraction).", "Measured on Fe3Se4 (C2/m): formation enthalpy -212.2 kJ/mol.", "Measured on Fe3Se4 (C2/m): formation enthalpy -0.3479 eV/atom (powder, 298.15 K, assessed thermochemical data).", "Measured on Fe3Se4 (C2/m): formation enthalpy -235 kJ/mol, or -0.3479 eV/atom (powder, 298.15 K, assessed thermochemical data).", "Measured on Fe3Se4 (ordered NiAs type, C2/m): saturation moment per atom 0.0986 μB.", "Measured on Fe3Se4 (C2/m): saturation moment per atom 0.1671 μB (powder, experimental value quoted from Tewari 2020).", "Measured on Fe3Se4 (C2/m): saturation moment per atom 0.1286 μB (powder, experimental value quoted from Lambert-Andron 1969).", "Measured on Fe3Se4 (C2/m): volume 17.70 Å³/atom (diffraction)."], "notes_on_the_results": {"notes": ["DFT reaches this structure both by itself and after a learned potential has taken the relaxation's first steps. No distortion of lower symmetry was looked for, except any that an order of spins or orbitals brings, so the crystal may be unstable against one.", "The crystal's relaxation began in space group I2_12_12_1 with 14 atoms in the primitive cell, and didn't keep that symmetry.", "Through its 4 Se, each Fe shares edges with 4 Fe.", "Another structure of this formula, one built by analogy with a form of Co₃Se₄, in space group Fd-3m, lies 55 meV per atom below the crystal. That structure has a formation energy of −0.357 eV per atom and 20.3 Å³ per atom, and is listed with 14 atoms in its primitive cell. On its own mesh of k-points, that structure's gap is zero in r²SCAN (a full calculation may find another magnetic order, and a gap that differs by about 1 eV).", "Another structure of this formula, a measured one (COD 1527086) in space group C2/m, lies 16 meV per atom below the crystal.", "The band gap is indirect, from the zone-boundary point k = (0.5, 0.5, 0) to Γ. The least direct gap lies at a point near k = (0.16, 0.25, 0). Here k is in the reciprocal axes of the conventional cell."]}, "run_times": {"relaxation_and_ground_state": ["The learned potential PET-OMat, first guess at the structure, which DFT may not use (14 atoms): 9 s on 4 vCPUs (Intel Xeon).", "r²SCAN single point, 3 runs (14 atoms): from 45 s (5×5×5 k-mesh, light settings) to 59 s (3×3×3 k-mesh, spin-polarised) on 4 vCPUs (Intel Xeon), summing to 2.6 min.", "r²SCAN single point, 33 runs (spin-polarised): from 12 s (14 atoms, 5×5×5 k-mesh, light settings) to 2.5 min (28 atoms, 96 k-points, light settings) on 16 vCPUs (Intel Xeon), summing to 27 min.", "r²SCAN relaxation, 2 runs (14 atoms, spin-polarised): 4.1 min (4×4×4 k-mesh, 4 steps) and 31 min (5×5×5 k-mesh, 22 steps) on 16 vCPUs (Intel Xeon).", "r²SCAN relaxation, 15 runs: from 10 s (14 atoms, 128 k-points, 2 steps) to 3.1 min (28 atoms, 64 k-points, spin-polarised, 9 steps) on 16 vCPUs (Intel Xeon), summing to 25 min.", "r²SCAN single point with band energies, 3 runs (14 atoms, 105 k-points, spin-polarised): from 34 s (bands at 30 k-points) to 1.8 min (bands at 104 k-points) on 16 vCPUs (Intel Xeon), summing to 3.4 min.", "Together these used 24 vCPU-hours."]}}